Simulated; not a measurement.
{"formula": "SrCa5Zn6", "space_group": "Cmmm", "property": "electric field gradients and quadrupole couplings", "method": {"name": "r²SCAN", "program": "dft", "known_error": "In our tests on 74 crystals, 83 quadrupole couplings of various elements lay typically 10% from the measured ones, and within 25% four times in five, though small ones can be far off."}, "caution": "Some of these results are doubtful; see the notes after them.", "structure": {"cell": {"a": 5.231, "b": 15.701, "c": 7.366}, "sites": [["Sr", "2a", 0, 0, 0], ["Ca", "2d", 0, 0, 0.5], ["Ca", "4i", 0, 0.3323, 0], ["Ca", "4j", 0, 0.3349, 0.5], ["Zn", "4l", 0, 0.5, 0.2619], ["Zn", "8n", 0, 0.1708, 0.2581]], "relaxed_in": "r²SCAN", "starting_structure": "a calculated one from the Alexandria database"}, "values": {"sites": null}, "ground_state": {"method": "r²SCAN", "program": "dft", "energy_above_hull_meV_per_atom": 36, "magnetic_order": "none"}, "notes_on_the_results": {"notes": ["The gradients are for atoms at rest. Vzz is the tensor's principal value of largest size, in 10²¹ V/m², and η its asymmetry. C_Q is the size of eQVzz/h, for ⁶⁷Zn, which has spin 5/2 and Q = +122 mb (Stone, IAEA, INDC(NDS)-0833, 2021). A site's number counts its element's sites in the structure's order. None is given as a value, since a gradient at Zn didn't settle.", "At Zn1, Vzz = +0.73 along a and η = 0.10, so ⁶⁷Zn has C_Q = 2.14 MHz and its highest NQR line at 0.641 MHz. A coarser mesh of k-points changes it by 19%.", "The gradient at Zn2 didn't settle, since its Vzz of about +0.57 changes by 0.15 on a coarser mesh of k-points.", "Vzz at other sites: Sr +0.17, Ca1 +0.57, Ca2 −0.26, Ca3 +0.22. Vzz at Sr is unsure, since it changes much with the k-points.", "At another element's site that isn't called unsure, a coarser mesh of k-points may change the gradient by up to a quarter, or by 0.04 × 10²¹ V/m² where it is small."]}, "run_times": {"this_property": ["r²SCAN single point with electric field gradients, 2 runs (12 atoms): 12 s (320 k-points) and 17 s (576 k-points) on 16 vCPUs (AMD EPYC)."]}}